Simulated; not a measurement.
{"formula": "Ca2Pt4Ge3", "space_group": "Cmce", "property": "orbital make-up of the electronic states", "method": {"name": "r²SCAN, with Löwdin's projections of the states", "program": "our DFT code", "known_error": "In our tests on 61 crystals, our DFT code and VASP agreed within 0.05 eV on a centre and 1 point on a share nine times in ten, but another choice of orbitals often changes a share by 10 to 60% of itself, and typically moves a centre by 0.1 eV, or by 0.3 for an early metal's d and 0.7 for a metal's p."}, "notes": ["Our DFT code projects the states on free atoms' orbitals, made orthogonal by Löwdin's method, and our own script averages over energy, so counts and shares are approximate.", "A shell's centre is the mean energy of the middle 80% of its filled states, over all its element's atoms, and its marks are the means around their 10% and 90% points. Its count includes its share of the bonds, so a formally empty shell has one too.", "Energies are from the Fermi level, and states are counted down to −12 eV, or −17 for Ge 4s and Ge 4p. A shell may have gaps between its marks, so its centre is a mean and needn't be a level. Weight in a distant band can pull a mark far out, and the centre too.", "Densities of states are of both spins, and are converged to about 5%, except beside narrow peaks and in dips. Those at the Fermi level are averaged over about 0.1 eV, so beside a steep edge they take in its tail.", "The rest of the states lies in shells that aren't named, such as most elements' outer s, or in no orbital, as between the atoms. Most metals' empty p shells aren't projected on, so their neighbours' counts and shares take in part of that weight.", "The empty d shell of Ca is projected on for the shares, and not for the counts.", "The d shell of Ca is wide enough to take in part of the neighbours' states, so its weight at the Fermi level can be too high.", "These states are calculated without spin–orbit coupling, which would split Pt 5d."], "structure": {"cell": {"a": 5.734, "b": 15.266, "c": 7.364}, "sites": [["Ca", "8f", 0, 0.1016, 0.4037], ["Pt", "8e", 0.25, 0.4318, 0.25], ["Pt", "8f", 0, 0.1796, 0.02], ["Ge", "4a", 0, 0, 0], ["Ge", "8e", 0.25, 0.2629, 0.25]], "relaxed_in": "r²SCAN", "starting_structure": "a calculated one from the Alexandria database"}, "values": {"filled_shells": {"Pt 5d": {"electrons_per_atom": 9.1, "centre_eV": -3.78, "lower_mark_eV": -5.7, "upper_mark_eV": -2.0}, "Ge 4s": {"electrons_per_atom": 1.5, "centre_eV": -9.31, "lower_mark_eV": -11.5, "upper_mark_eV": -2.5}, "Ge 4p": {"electrons_per_atom": 3.0, "centre_eV": -4.15, "lower_mark_eV": -7.2, "upper_mark_eV": -0.7}}, "states_at_the_fermi_level_per_eV_per_atom": 0.44, "mean_states_per_eV_per_atom_in_ranges_from_the_fermi_level": {"−1.5 to 0 eV": 0.37, "−0.3 to 0 eV": 0.4, "0 to 0.3 eV": 0.44, "0 to 1.5 eV": 0.36}, "shares_at_the_fermi_level_percent": {"Ge 4p": 31, "Pt 5d": 31, "Ca 3d": 15, "Ge 4s": 6, "the rest": 17}, "states_at_the_fermi_level_per_eV_per_atom_of_its_element": {"Ca 3d": 0.29, "Pt 5d": 0.3, "Ge 4s": 0.083, "Ge 4p": 0.41}}, "ground_state": {"method": "r²SCAN", "program": "our DFT code", "energy_above_hull_meV_per_atom": 49, "magnetic_order": "none"}, "notes_on_the_results": {"notes": ["Within 1.5 eV of the Fermi level the density of states, per eV and atom and averaged over about 0.1 eV, is highest (0.46) at +0.25 eV. Within 1.5 eV of the Fermi level it is lowest (0.24) at +1.45 eV."]}, "run_times": {"this_property": ["Our DFT code, r²SCAN single point with density of states, 2 runs (18 atoms, 245 k-points, 1,296-point k-mesh for the density of states): 76 s to 2.3 min each on 16 vCPUs (Intel Xeon).", "Of these, the runs added for the analysis of the shells (methods run: r²SCAN) used 36 vCPU-minutes.", "Of these, the runs added for the analysis of the Fermi level (methods run: r²SCAN) used 20 vCPU-minutes.", "A calculation may also rest on runs that weren't added for it."]}}